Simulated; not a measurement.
{"formula": "CaAg2NpCl8", "space_group": "P2/m", "property": "refractive index and optical absorption", "method": {"name": "r²SCAN+rVV10 by independent particles, moved to HSE06's gap, without excitons, local fields, phonons or spin–orbit coupling", "program": "dft", "known_error": "We have no test on magnets, and in our tests on 54 other crystals with direct gaps over 1.2 eV, it missed the refractive index measured below the gap by 3% on average."}, "notes": ["Spin–orbit coupling, which is left out, splits a partly filled f shell, and may change the gap and this spectrum markedly.", "The onsets share the error of HSE06's gap. We have no test on such magnets, and in our tests on four magnetic dioxides of actinides HSE06 missed the measured gap by 0.3 eV on average.", "The remaining notes are on the crystal's structure and ground state.", "A partly filled 5f shell has several states in r²SCAN, and a calculation can end in one that is up to 0.1 eV per atom above the lowest, with another gap and another ranking of the magnetic orders.", "The ground state's moments on neptunium are the spins alone, without the orbital moments that spin–orbit coupling brings. The real moments on neptunium, and their order, may be quite different, or they may vanish.", "r²SCAN puts the filled 5f levels of neptunium too high and the empty ones too low, so the real gap may be much wider than r²SCAN's, as it was by 1.5 to 2 eV in our tests of three dioxides.", "r²SCAN+rVV10 can choose the wrong magnetic order, or give one to a crystal that really has none."], "caution": "Some of these results are doubtful; see the notes after them.", "structure": {"cell": {"a": 6.113, "b": 8.129, "c": 6.397, "beta": 92.85}, "sites": [["Ag", "2i", 0, 0.2404, 0], ["Ca", "1g", 0.5, 0, 0.5], ["Np", "1h", 0.5, 0.5, 0.5], ["Cl", "2m", 0.2421, 0, 0.1584], ["Cl", "2n", 0.2409, 0.5, 0.1642], ["Cl", "4o", 0.264, 0.2632, 0.6537]], "relaxed_in": "r²SCAN+rVV10", "starting_structure": "a calculated one from the Alexandria database"}, "values": {"refractive_index_at_long_wavelengths": 1.92, "electronic_permittivity": 3.7, "refractive_index_at_589_nm": 2.12, "refractive_index_at_589_nm_by_polarisation": {"at 41° from a": 1.97, "along b": 2.04, "at 44° from c": 2.34}, "birefringence_at_long_wavelengths": 0.094, "birefringence_at_589_nm": 0.373, "abbe_number": null, "onset_of_direct_absorption_at_1_per_μm_eV": 2.17, "onset_above_band_gap_eV": 0.04, "onset_of_direct_absorption_at_10_per_μm_eV": 3.09, "direct_absorption_at_589_nm_per_μm": 0, "efficiency_of_an_ideal_solar_cell_0.5_μm_thick_by_direct_absorption_percent": 18.5}, "ground_state": {"method": "r²SCAN+rVV10", "program": "dft", "energy_above_hull_meV_per_atom": 32, "magnetic_order": "antiferromagnetic", "kind_of_order_is_decided_in_this_method": false}, "notes_on_the_results": {"notes": ["Every transition is moved up by 1.16 eV, which makes the least direct gap 2.13 eV, as in HSE06. That is also its band gap.", "The transition across r²SCAN+rVV10's least direct gap is forbidden or nearly so: its Kane energy 2|p|²/m is under 0.01 eV. No transition at that point up to 3.0 eV higher has a mean Kane energy of 1 eV.", "Some polarisation reaches 1 per μm at 2.15 eV, and at 2.77 eV all of them do, a spread of 0.62 eV. The first polarisation lies at 46° from c and the last at 41° from c, 87° apart.", "Up to 9 eV, the mean ε₂, smoothed by 0.1 eV, has 5 peaks, of which the lowest in energy and the most prominent are 0.93 at 2.6 eV, 1.2 at 3.1 eV, 2.0 at 6.1 eV and 4.0 at 8.3 eV.", "The mean index rises by 0.1183 from 656 to 486 nm, for an Abbe number of 9.5, which doesn't count, since the crystal absorbs at or near those wavelengths.", "Sunlight (AM1.5G) offers 11.9 mA/cm² above the band gap of 2.13 eV, of which a film 500 nm thick on a mirror, with no reflection at its front, absorbs 11.0. With only the radiative loss of a perfect absorber with that gap, a film's efficiency would be 18.5%. That is as uncertain as the absorption near the edge.", "The shift exceeds the gap that it corrects, so the strength of the absorption near the edge is uncertain. Where that absorption is strong, the index is uncertain too, even at long wavelengths. In a magnet one shift for all transitions is crude, and those within an ion's own shell, which colour many such crystals, are missing. With Np, spin–orbit coupling could lower the edge by anything from almost nothing to about 1.2 eV, and no value from this spectrum is corrected for that. If p, d or f levels of Np form a band edge, spin–orbit coupling mixes them, which can brighten a weak or forbidden transition, though not one that parity forbids, and can shrink the spread between polarisations. r²SCAN+rVV10 misplaces the f levels of Np, so the transitions from or to them are unreliable.", "The remaining notes are on the crystal's structure and ground state.", "The crystal's relaxation began in space group P-1 with 12 atoms in the primitive cell, and ended within 0.03 Å of the higher symmetry of space group P2/m.", "The crystal's strongest bonds, judged by their lengths, formed layers before its relaxation, and now form a three-dimensional network.", "The magnetic order is undecided, since the lowest states are too close to rank with confidence.", "The gap depends on the order: in r²SCAN+rVV10 and on the same k-points, another state, with a net moment of 3.0 μB per formula unit, has a gap that is 0.10 eV narrower."]}, "run_times": {"this_property": ["HSE06 single point with band energies, 2 runs (24 atoms, 12 k-points, bands at 6 k-points, spin-polarised): 14 min each on 32 vCPUs (Intel Xeon).", "PBEsol+U single point, 2 runs (24 atoms, 6 k-points, spin-polarised): 63 s to 7.4 min each on 4 vCPUs (Intel Xeon).", "PBEsol+U search for the lowest filling of the orbitals (24 atoms, 6 k-points, spin-polarised, light settings): 4.0 min on 4 vCPUs (Intel Xeon).", "r²SCAN+rVV10 single point with independent-particle optics (24 atoms, 72 k-points, 148 empty bands, k·p interpolation between the k-points, spin-polarised): 30 min on 32 vCPUs (Intel Xeon).", "r²SCAN+rVV10 single point with independent-particle optics (24 atoms, 72 k-points, 1 k-point for the optics, 71 empty bands, spin-polarised): 14 min on 16 vCPUs (Intel Xeon).", "Together these used 36 vCPU-hours."]}}